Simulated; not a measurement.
{"formula": "Sr2FeSbO6", "space_group": "C2/m", "property": "relaxed structure and formation energy", "method": {"name": "r²SCAN+U (U = 2.5 eV on Fe)", "program": "dft", "known_error": "On oxides and halides with a U in our tests, it missed measured formation enthalpies by 0.03 eV per atom and volumes by 1% on average. Its competing phases and elements may have used one too. Put on one zero, their energies agreed within 0.13 meV per atom in nine of ten, but about one magnetic run in fifty ended in another state."}, "notes": ["A learned potential took the relaxation's first steps, and DFT finished it. No distortion of lower symmetry was looked for, except any that an order of spins or orbitals brings, so the crystal may be unstable against one.", "The values with spin–orbit coupling rest on a further run, with no atom moved and the spins started along c. All the others leave it out.", "The hull is built from a list of measured and predicted phases of these elements, in the same method. Most of those were relaxed by a learned potential and then loosely by DFT, which in a few left the potential's cell as it was.", "The energies of the metals with a U, and of O₂, F₂ and Cl₂, each have a shift that is fitted to measured formation enthalpies.", "A label such as O1 counts that element's sites, in the structure's order.", "The formation energy is relative to fcc Sr (ferromagnetic in r²SCAN, unlike the real metal; the moments lower that metal by about 8 meV per Sr atom), Fe's fitted energy, rhombohedral Sb and O₂'s fitted energy.", "The relaxed crystal is itself among the listed phases, one from the Materials Project.", "Its gap is called direct or indirect in the zone of the magnetic cell, which is twice as large as the crystal's primitive cell and folds its bands.", "In our tests on oxides, the gap in r²SCAN with a U missed measured ones by 0.5 eV on average, and was about as often too wide as too narrow.", "r²SCAN+U can choose the wrong magnetic order, or give one to a crystal that really has none."], "caution": "Some of these results are doubtful; see the notes after them.", "values": {"formation_energy_eV_per_atom": -2.463, "energy_above_hull_meV_per_atom": 0, "band_gap_eV": 2.49, "gap_is_direct": false, "least_direct_gap_eV": 2.57, "density_g_per_cm3": 5.97, "volume_Å3_per_atom": 12.48, "magnetic_order": "antiferromagnetic", "kind_of_order_is_decided_in_this_method": true, "net_moment_μB_per_formula_unit": 0.0, "formation_energy_with_spin_orbit_eV_per_atom": -2.459, "band_gap_with_spin_orbit_eV": 2.49, "dimensions_of_bonding": 3, "is_polar": false, "nearest_neighbours_Å": {"Sb–O": 1.98, "Fe–O": 2.01, "Sr–O": 2.54}, "neighbours": {"Sr": "12 O at 2.54 to 3.09 Å [SrO₁₂ cuboctahedron]", "Fe": "6 O (2 at 2.01 and 4 at 2.02 Å) [FeO₆ octahedron]", "Sb": "6 O at 1.98 Å [SbO₆ octahedron]", "O1": "1 Sb at 1.98 Å, 1 Fe at 2.01 Å (Sb–O–Fe 163°) and 4 Sr (1 at 2.54, 2 at 2.82 and 1 at 3.09 Å)", "O2": "1 Sb at 1.98 Å, 1 Fe at 2.02 Å (Sb–O–Fe 168°) and 4 Sr (2 at 2.65 and 2 at 2.96 Å)"}, "shortest_distances_of_other_pairs_Å": {"Sr–Fe": 3.43, "Sr–Sb": 3.43, "Sr–Sr": 3.95, "Fe–Sb": 3.95}, "lowest_mixture_of_other_formulas": [{"formula": "Sr2Sb2O7", "space_group": "Imma", "share_of_atoms": 0.55, "formation_energy_eV_per_atom": -2.429, "structure_is_from": "the Materials Project"}, {"formula": "Sr2Fe2O5", "space_group": "Ima2", "share_of_atoms": 0.45, "formation_energy_eV_per_atom": -2.415}], "energy_above_that_mixture_meV_per_atom": -41}, "structure": {"cell": {"a": 9.705, "b": 5.601, "c": 5.637, "beta": 125.49}, "sites": [["Sr", "4i", 0.2501, 0, 0.7476], ["Fe", "2a", 0, 0, 0], ["Sb", "2d", 0, 0.5, 0.5], ["O", "4i", 0.2522, 0, 0.2009], ["O", "8j", 0.0269, 0.2519, 0.2795]], "relaxed_in": "r²SCAN+U (U = 2.5 eV on Fe)", "before_relaxation": {"source": "a calculated one from the Materials Project", "space_group": "C2/m", "cell": {"a": 9.812, "b": 5.668, "c": 5.701, "beta": 125.5}, "sites": [["Sr", "4i", 0.2502, 0, 0.7467], ["Fe", "2a", 0, 0, 0], ["Sb", "2d", 0, 0.5, 0.5], ["O", "4i", 0.2517, 0, 0.1985], ["O", "8j", 0.0283, 0.2516, 0.281]]}}, "notes_on_the_results": {"notes": ["Through its 12 O, Sr shares faces with 6 Sr, 4 Fe and 4 Sb, and corners with 12 Sr. Through its 6 O, Fe shares faces with 8 Sr, and corners with 6 Sb. Through its 6 O, Sb shares faces with 8 Sr, and corners with 6 Fe.", "Another structure of this formula, one from Alexandria in space group P2_1/c, is level with the crystal, and has nearly the same volume.", "In its magnetic order, a distortion shifts atoms by up to 0.01 Å, which is averaged out in the structure that is given.", "Occupations of the d shells' natural orbitals, out of 1 for each spin, with U = 2.5 eV on Fe: Fe, majority 1.00 × 3, 0.99, 0.98 and minority 0.24, 0.23, 0.11 × 3."]}, "run_times": {"relaxation_and_ground_state": ["r²SCAN+U single point, 13 runs (spin-polarised): from 5 s (10 atoms, 4×4×4 k-mesh) to 58 s (20 atoms, 150 k-points) on 4 vCPUs, summing to 3.4 min.", "r²SCAN+U relaxation, 2 runs (spin-polarised, 5 steps): 10 s (10 atoms, 4×4×4 k-mesh) and 56 s (20 atoms, 36 k-points) on 4 vCPUs (Intel Xeon).", "r²SCAN+U single point (10 atoms, 48 k-points, light settings): 27 s on 4 vCPUs (Intel Xeon 6975P-C).", "r²SCAN+U single point with band energies (20 atoms, 150 k-points, bands at 147 k-points, spin-polarised): 4 s on one H100 GPU.", "r²SCAN+U single point with band energies (20 atoms, 150 k-points, bands at 51 k-points, spin-polarised): 16 s on 16 vCPUs (AMD EPYC).", "r²SCAN+U single point with band energies (20 atoms, 24 k-points, bands at 13 k-points, spin-polarised): 23 s on 4 vCPUs (Intel Xeon 6975P-C).", "r²SCAN+U+SOC single point with band energies (20 atoms, 24 k-points, bands at 13 k-points): 13 min on 4 vCPUs (Intel Xeon Platinum 8259CL).", "Together these used 77 vCPU-minutes and 4 s of an H100."]}}